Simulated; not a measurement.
{"formula": "P2O5", "space_group": "Pnma", "property": "point defect", "of": {"defect": "interstitial H"}, "method": {"name": "r²SCAN+rVV10 supercell at one k-point, searched from several starting structures in PBEsol, corrected for its size, and set against HSE06's band edges", "program": "VASP 6.6.1, with our DFT code for the band edges and the permittivity, and pydefect 0.10.1 for the correction", "known_error": "Hydrogen's levels were 0.07 eV from measured ones on average in eight semiconductors, though in wide gaps it came out deep where a shallow state is also seen; formation energies were 0.5 eV off for Schottky and Frenkel pairs, nearly all in halides, and a like calculation of neutral oxygen vacancies was 0.8 eV off."}, "notes": ["Charges from +1 to −1 were calculated, in a supercell of 112 atoms whose images lie 11.5 Å apart. There, at one mean-value k-point, away from Γ, VASP relaxed twelve defect structures with PBEsol, and then, with r²SCAN+rVV10, the best at each charge that the defect held. A relaxation stops, often at its first step in the second functional, once it is predicted to gain under 4 meV more in the first or 8 meV in the second, and that gain is counted. One that runs out of steps may have up to 50 meV left. The size correction (after Kumagai and Oba) uses a static permittivity of 4.0 to 7.3 by axis.", "Only its likeliest places were calculated, so a lower one may have been missed. Only the nearest neighbours are listed, so longer bonds may be left out. HSE06 often makes so wide a gap too narrow, by a few tenths of an eV or, in the widest, by over 2 eV, so levels may lie further from one edge or both than is given, and one just inside the true gap may be missed. The edges' error also passes into the formation energies of charged states, and of those with a shallow or localised carrier.", "The remaining notes are on the crystal's structure and ground state.", "The gap in r²SCAN+rVV10 is typically 20 to 30% too narrow, by our tests."], "structure": {"cell": {"a": 9.1, "b": 4.899, "c": 7.108}, "sites": [["P", "4c", 0.0943, 0.25, 0.1581], ["P", "4c", 0.2619, 0.25, 0.7972], ["O", "4c", 0.1425, 0.25, 0.6635], ["O", "4c", 0.2257, 0.25, 0.0146], ["O", "4c", 0.4443, 0.25, 0.4133], ["O", "8d", 0.1299, 0.0017, 0.2905]], "relaxed_in": "r²SCAN+rVV10", "starting_structure": "a measured one from the Crystallography Open Database"}, "values": {"host_band_gap_eV": 7.43, "stable_charges": [1, -1], "transition_levels": [{"charges": "+1/-1", "above_valence_band_eV": 4.35, "below_conduction_band_eV": 3.08}], "formation_energy_with_fermi_level_at_valence_band_top_eV": {"+1": -2.51, "-1": 6.18}, "formation_energy_with_fermi_level_in_mid_gap_eV": 1.2, "growth_for_these_energies": {"favours_the_defect": "most", "chemical_potentials_from_elements_at_0_K_eV": {"H": -0.71}, "in_equilibrium_with": ["H₂ gas at 1000 K and 1 bar"]}}, "ground_state": {"method": "r²SCAN+rVV10", "program": "our DFT code", "energy_above_hull_meV_per_atom": 0, "magnetic_order": "none"}, "notes_on_the_results": {"notes": ["Aligned by the mean electrostatic potential, HSE06's valence-band top lies 0.85 eV below r²SCAN+rVV10's, and its conduction-band bottom 0.47 eV above r²SCAN+rVV10's, whose gap is 6.11 eV with the supercell's settings. Unless it is said below, a deep level stays put while those edges move, so its depth changes by that edge's shift.", "The level (+1/−1) takes more than one electron at once (negative U), and there the charge 0 lies 1.14 eV higher.", "At a charge of +1, it has 1 O at 1.01 Å. At a charge of −1, it has 1 P at 1.38 Å.", "With the Fermi level at the valence-band top, the formation energy is 2.98 eV at a charge of 0. By these runs that charge is never stable.", "H₂ is taken as no richer than at 1000 K and 1 bar, and all else is at 0 K. Steam and hydrogen's other gaseous compounds are counted only as solids at 0 K, so in a crystal that hydrogen reduces easily the true formation energy is higher. With the Fermi level less than 2.51 eV above the valence-band top, or less than 1.25 eV below the conduction-band bottom, its energy is below zero, so it would form until it had pushed the Fermi level back."]}, "run_times": {"this_property": ["Our DFT code, r²SCAN single point, 2 runs (28 atoms): 11 s (36 k-points) and 23 s (120 k-points) on 4 vCPUs (Intel Xeon 6975P-C).", "Our DFT code, r²SCAN single point with band energies, 3 runs (28 atoms): from 11 s (72 k-points, bands at 4 k-points) to 34 s (36 k-points, bands at 65 k-points) on 4 vCPUs, summing to 62 s.", "Our DFT code, HSE06 single point with band energies (28 atoms, 16 k-points, bands at 2 k-points): 65 s on 16 vCPUs (AMD EPYC).", "Our DFT code, r²SCAN DFPT Γ-point phonons, permittivity and Born charges with their ground state (28 atoms, 36 k-points, further k-points of its own for the field's response): 40 s on 16 vCPUs (AMD EPYC).", "pydefect, finite-size charge corrections, 12 runs: 2 to 4 s each on 4 vCPUs, summing to 30 s.", "Its runs, timed or not, include those on the perfect crystal, and any on an element, but not those behind its hull of competing phases."]}}